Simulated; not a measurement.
{"formula": "La2Ru4IrB4", "space_group": "Fmmm", "property": "orbital make-up of the electronic states", "method": {"name": "r²SCAN, with Löwdin's projections of the states", "program": "our DFT code", "known_error": "In our tests on 61 crystals, our DFT code and VASP agreed within 0.05 eV on a centre and 1 point on a share nine times in ten, but another choice of orbitals often changes a share by 10 to 60% of itself, and typically moves a centre by 0.1 eV, or by 0.3 for an early metal's d and 0.7 for a metal's p."}, "notes": ["Our DFT code projects the states on free atoms' orbitals, made orthogonal by Löwdin's method, and our own script averages over energy, so counts and shares are approximate.", "A shell's centre is the mean energy of the middle 80% of its filled states, over all its element's atoms, and its marks are the means around their 10% and 90% points. Its count includes its share of the bonds, so a formally empty shell has one too.", "Energies are from the Fermi level, and states are counted down to −12 eV, or −17 for La 5d and B 2p. A shell may have gaps between its marks, so its centre is a mean and needn't be a level. Weight in a distant band can pull a mark far out, and the centre too.", "Densities of states are of both spins, and are converged to about 5%, except beside narrow peaks and in dips. Those at the Fermi level are averaged over about 0.1 eV, so beside a steep edge they take in its tail.", "The rest of the states lies in shells that aren't named, such as most elements' outer s, or in no orbital, as between the atoms. Most metals' empty p shells aren't projected on, so their neighbours' counts and shares take in part of that weight.", "The d shell of La is wide enough to take in part of the neighbours' states, so its weight in the filled states and at the Fermi level can be too high.", "The f shell of La is empty in the free atom, so its count is mixed in from other states, and its weight in the filled states and at the Fermi level depends much on the projection.", "These states are calculated without spin–orbit coupling, which would split Ir 5d."], "values": {"filled_shells": {"La 5d": {"electrons_per_atom": 2.0, "centre_eV": -2.78, "lower_mark_eV": -7.0, "upper_mark_eV": -0.4}, "La 4f": {"electrons_per_atom": 0.2, "centre_eV": -1.83, "lower_mark_eV": -4.7, "upper_mark_eV": -0.3}, "Ru 4d": {"electrons_per_atom": 7.2, "centre_eV": -2.54, "lower_mark_eV": -5.7, "upper_mark_eV": -0.5}, "Ir 5d": {"electrons_per_atom": 7.8, "centre_eV": -3.0, "lower_mark_eV": -5.8, "upper_mark_eV": -1.0}, "B 2p": {"electrons_per_atom": 2.3, "centre_eV": -3.6, "lower_mark_eV": -6.0, "upper_mark_eV": -1.1}}, "states_at_the_fermi_level_per_eV_per_atom": 0.59, "mean_states_per_eV_per_atom_in_ranges_from_the_fermi_level": {"−1.5 to 0 eV": 0.87, "−0.3 to 0 eV": 0.69, "0 to 0.3 eV": 0.52, "0 to 1.5 eV": 0.31}, "shares_at_the_fermi_level_percent": {"Ru 4d": 51, "B 2p": 18, "La 5d": 15, "Ir 5d": 6, "La 4f": 3, "the rest": 8}, "states_at_the_fermi_level_per_eV_per_atom_of_its_element": {"La 5d": 0.47, "La 4f": 0.094, "Ru 4d": 0.82, "Ir 5d": 0.39, "B 2p": 0.29}}, "structure": {"cell": {"a": 5.595, "b": 9.771, "c": 11.56}, "sites": [["La", "8i", 0, 0, 0.3596], ["Ru", "8e", 0.25, 0.25, 0], ["Ru", "8f", 0.25, 0.25, 0.25], ["Ir", "4a", 0, 0, 0], ["B", "16m", 0, 0.1696, 0.1289]], "relaxed_in": "r²SCAN", "starting_structure": "a calculated one from the Open Quantum Materials Database"}, "ground_state": {"method": "r²SCAN", "program": "our DFT code", "energy_above_hull_meV_per_atom": 17, "magnetic_order": "none"}, "notes_on_the_results": {"notes": ["Within 1.5 eV of the Fermi level the density of states, per eV and atom and averaged over about 0.1 eV, is highest (1.01) at −1.25 eV. Within 1.5 eV of the Fermi level it is lowest (0.083) at +0.85 eV."]}, "run_times": {"this_property": ["Our DFT code, r²SCAN single point with density of states (11 atoms, 8×8×8 k-mesh, 15×15×15 k-mesh for the density of states): 42 s on 16 vCPUs (AMD EPYC)."]}}